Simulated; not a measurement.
{"formula": "LaOF", "space_group": "R-3m", "property": "relaxed structure and formation energy", "method": {"name": "r²SCAN", "program": "dft", "known_error": "On oxides and halides in our tests, it missed measured formation enthalpies by 0.07 eV per atom and volumes by 1% on average. Its competing phases and elements may have used any of our builds. Put on one zero, their energies agreed within 0.13 meV per atom in nine of ten, but about one magnetic run in fifty ended in another state."}, "notes": ["A learned potential took the relaxation's first steps, and DFT finished it. No distortion of lower symmetry was looked for, except any that an order of spins or orbitals brings, so the crystal may be unstable against one.", "The hull is built from a list of measured and predicted phases of these elements, in the same method. Most of those were relaxed by a learned potential and then loosely by DFT, which in a few left the potential's cell as it was.", "The formation energy is relative to double hcp La, O₂ molecules and F₂ molecules.", "The gap in r²SCAN is typically 20 to 30% too narrow, by our tests."], "structure": {"cell": {"a": 4.049, "c": 20.224}, "sites": [["La", "6c", 0, 0, 0.2419], ["O", "6c", 0, 0, 0.1228], ["F", "6c", 0, 0, 0.3706]], "relaxed_in": "r²SCAN", "before_relaxation": {"source": "a calculated one from the Materials Project", "space_group": "R-3m", "cell": {"a": 4.042, "c": 20.178}, "sites": [["La", "6c", 0, 0, 0.2419], ["O", "6c", 0, 0, 0.1227], ["F", "6c", 0, 0, 0.3707]]}}, "values": {"formation_energy_eV_per_atom": -4.158, "energy_above_hull_meV_per_atom": 0, "cohesive_energy_eV_per_atom": 6.71, "band_gap_eV": 4.67, "gap_is_direct": true, "least_direct_gap_eV": 4.67, "density_g_per_cm3": 6.04, "volume_Å3_per_atom": 15.95, "magnetic_order": "none", "dimensions_of_bonding": 3, "is_polar": false, "nearest_neighbours_Å": {"La–O": 2.41, "La–F": 2.58}, "neighbours": {"La": "4 O (1 at 2.41 and 3 at 2.42 Å) and 4 F (3 at 2.58 and 1 at 2.60 Å) [LaO₄F₄ cube]", "O": "4 La (1 at 2.41 and 3 at 2.42 Å)", "F": "4 La (3 at 2.58 and 1 at 2.60 Å)"}, "shortest_distances_of_other_pairs_Å": {"La–La": 3.84}, "lowest_mixture_of_other_formulas": [{"formula": "La5O4F7", "space_group": "C2", "share_of_atoms": 0.762, "formation_energy_eV_per_atom": -4.23, "structure_is_by_analogy": true}, {"formula": "La2O3", "space_group": "P-3m1", "share_of_atoms": 0.238, "formation_energy_eV_per_atom": -3.683, "structure_is_from": "the Materials Project"}], "energy_above_that_mixture_meV_per_atom": -58}, "measured": ["The measured enthalpy of formation is −4.184 eV per atom, at 298 K, by oxide melt solution calorimetry, taken here to be of the form with space group R-3m (Yang, thesis, 2022).", "A measured enthalpy of formation is usually for about 298 K, and from the elements in their standard states. It includes zero-point motion and the heat that the compound and its elements take up from 0 K, which a calculated formation energy leaves out.", "Measured on LaOF (CaF2 type, Fm-3m): density 6 g/cm³ (X-ray density from lattice constants, X-ray diffraction).", "Measured on LaOF (phase not stated): density 6.02 g/cm³.", "Measured: formation enthalpy -1211 kJ/mol (powder, 298 K, oxide melt drop solution calorimetry).", "Measured: volume 15.96 Å³/atom (diffraction)."], "notes_on_the_results": {"notes": ["Through its 4 O and 4 F, La shares edges with 12 La.", "Another structure of this formula, one from the Materials Project in space group P4/nmm, is level with the crystal, and has nearly the same volume.", "The relaxed crystal is itself among the listed phases, one from the Materials Project, and the Materials Project or the COD lists a sample in its space group.", "No moments survive from a start with parallel spins.", "The band gap is direct, at a point near k = (0.33, 0.33, 0). Here k is in the reciprocal axes of the conventional cell."]}, "run_times": {"relaxation_and_ground_state": ["r²SCAN single point, 2 runs (6 atoms): 6 s (500 k-points) and 7 s (108 k-points, spin-polarised) on 4 vCPUs.", "r²SCAN relaxation (6 atoms, 108 k-points, 5 steps): 10 s on 4 vCPUs (Intel Xeon).", "r²SCAN single point with band energies, 3 runs (6 atoms, 108 k-points): from 6 s (bands at 68 k-points) to 6 s (bands at 22 k-points) on 4 vCPUs, summing to 18 s.", "Together these used 2.7 vCPU-minutes."]}}